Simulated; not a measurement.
{"formula": "PdGeS3", "space_group": "Cmc2_1", "property": "orbital make-up of the electronic states", "method": {"name": "r²SCAN+rVV10, with Löwdin's projections of the states", "program": "our DFT code", "known_error": "In our tests on 61 crystals, our DFT code and VASP agreed within 0.05 eV on a centre and 1 point on a share nine times in ten, but another choice of orbitals often changes a share by 10 to 60% of itself, and typically moves a centre by 0.1 eV, or by 0.3 for an early metal's d and 0.7 for a metal's p."}, "notes": ["Our DFT code projects the states on free atoms' orbitals, made orthogonal by Löwdin's method, and our own script averages over energy, so counts and shares are approximate.", "A shell's centre is the mean energy of the middle 80% of its filled states, over all its element's atoms, and its marks are the means around their 10% and 90% points. Its count includes its share of the bonds, so a formally empty shell has one too.", "Energies are from the valence-band top, and states are counted down to −12 eV, or −17 for Ge 4s, Ge 4p and S 3p. A shell may have gaps between its marks, so its centre is a mean and needn't be a level. Weight in a distant band can pull a mark far out, and the centre too.", "The shares of the highest filled and the lowest empty state are means over any states that are degenerate with them. Those within 0.3 eV can differ, since a flatter band nearby can outweigh that state.", "The rest of the states lies in shells that aren't named, such as most elements' outer s, or in no orbital, as between the atoms. Most metals' empty p shells aren't projected on, so their neighbours' counts and shares take in part of that weight."], "caution": "The crystal's structure or ground state is in some doubt; see the notes after the results.", "structure": {"cell": {"a": 3.45, "b": 20.711, "c": 6.006}, "sites": [["Pd", "4a", 0, 0.172, 0], ["Ge", "4a", 0, 0.3865, 0.0457], ["S", "4a", 0, 0.0495, 0.6298], ["S", "4a", 0, 0.2942, 0.2492], ["S", "4a", 0, 0.3827, 0.6731]], "relaxed_in": "r²SCAN+rVV10", "starting_structure": "a calculated one from the Alexandria database"}, "values": {"filled_shells": {"Pd 4d": {"electrons_per_atom": 8.9, "centre_eV": -2.92, "lower_mark_eV": -5.5, "upper_mark_eV": -1.0}, "Ge 4s": {"electrons_per_atom": 1.2, "centre_eV": -10.68, "lower_mark_eV": -15.4, "upper_mark_eV": -6.0}, "Ge 4p": {"electrons_per_atom": 2.2, "centre_eV": null, "lower_mark_eV": null, "upper_mark_eV": -2.8}, "S 3p": {"electrons_per_atom": 4.5, "centre_eV": -3.67, "lower_mark_eV": -6.7, "upper_mark_eV": -1.2}}, "shares_within_0.3_eV_of_the_valence_band_top_percent": {"S 3p": 54, "Pd 4d": 40, "the rest": 6}, "shares_within_0.3_eV_of_the_conduction_band_bottom_percent": {"S 3p": 50, "Pd 4d": 35, "Ge 4p": 4, "Ge 4s": 1, "the rest": 10}, "shares_of_the_highest_filled_state_percent": {"S 3p": 54, "Pd 4d": 39, "the rest": 7}, "shares_of_the_lowest_empty_state_percent": {"S 3p": 52, "Pd 4d": 33, "Ge 4p": 6, "Ge 4s": 1, "the rest": 8}}, "ground_state": {"method": "r²SCAN+rVV10", "program": "our DFT code", "energy_above_hull_meV_per_atom": 75, "magnetic_order": "none"}, "notes_on_the_results": {"notes": ["Part of Ge 4p lies far down, among the s bands, which pull its lower mark down to −13.9 eV, and can pull its centre too, which comes out at −7.07 eV, so neither is given as a value.", "The remaining notes are on the crystal's structure and ground state.", "The crystal lies 75 meV per atom above another structure of this formula, one from the Materials Project in space group C2/m.", "At its size, the gap in r²SCAN+rVV10 is typically 20 to 40% too narrow, by our tests, and can be under half the real one."]}, "run_times": {"this_property": ["Our DFT code, r²SCAN+rVV10 single point with density of states (10 atoms, 405 k-points, 2,304-point k-mesh for the density of states): 59 s on 16 vCPUs (AMD EPYC)."]}}